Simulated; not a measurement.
{"formula": "CaAl2O4", "space_group": "P2_1/m", "property": "point defect", "of": {"defect": "interstitial H"}, "method": {"name": "DD-RSH-CAM supercell at one k-point, with the atoms held where r²SCAN left them after a search in PBEsol, and corrected for its size", "program": "VASP 6.6.1, with our DFT code for the band gap and the permittivities, and pydefect 0.10.1 for the correction", "known_error": "Hydrogen's levels were 0.13 eV from measured ones on average in eight semiconductors, though in wide gaps it came out deep where a shallow state is also seen."}, "notes": ["Charges from +1 to −1 were calculated, in a supercell of 112 atoms whose images lie 11.0 Å apart. There, at one mean-value k-point, away from Γ, VASP relaxed eleven defect structures with PBEsol, and then, with r²SCAN, the best at each charge that the defect held. A relaxation stops, often at its first step in the second functional, once it is predicted to gain under 4 meV more in the first or 8 meV in the second, and that gain is counted. One that runs out of steps may have up to 50 meV left. The size correction (after Kumagai and Oba) uses a static permittivity of 8.9 to 10.4 by axis.", "Only its likeliest places were calculated, so a lower one may have been missed. Only the nearest neighbours are listed, so longer bonds may be left out.", "In our tests on nine oxides of Zn, Cd or main-group metals, DD-RSH-CAM's gap was always wider than the measured one, by 0.7 eV on average. So this gap may be too wide, and levels may lie nearer one edge or both than is given.", "The remaining notes are on the crystal's structure and ground state.", "The gap in r²SCAN is typically 20 to 30% too narrow, by our tests."], "structure": {"cell": {"a": 5.559, "b": 3.762, "c": 7.052, "beta": 101.4}, "sites": [["Ca", "2e", 0.2312, 0.25, 0.4282], ["Al", "2e", 0.3464, 0.25, 0.8712], ["Al", "2e", 0.8442, 0.25, 0.8877], ["O", "2e", 0.0424, 0.25, 0.6969], ["O", "2e", 0.1433, 0.25, 0.0746], ["O", "2e", 0.5568, 0.25, 0.6934], ["O", "2e", 0.6421, 0.25, 0.0715]], "relaxed_in": "r²SCAN", "starting_structure": "a calculated one from the Materials Project"}, "values": {"host_band_gap_eV": 8.77, "stable_charges": [1, -1], "transition_levels": [{"charges": "+1/-1", "above_valence_band_eV": 5.35, "below_conduction_band_eV": 3.42}]}, "ground_state": {"method": "r²SCAN", "program": "our DFT code", "energy_above_hull_meV_per_atom": 0, "magnetic_order": "none"}, "notes_on_the_results": {"notes": ["VASP then ran DD-RSH-CAM on three of the defect's structures and on the perfect cell, with the atoms held. Those are the states that were stable in r²SCAN or might become so, and the hybrid hasn't tested any other charge. The valence-band top is the perfect cell's highest level, moved by r²SCAN's step from its k-point to the true top, and the gap of 8.8 eV is DD-RSH-CAM's by our DFT code. DD-RSH-CAM's share of exact exchange falls from 100% at short range to 32% at long range, which is the inverse of the crystal's electronic permittivity, and is half way between at 0.3 Å.", "As the Fermi level rises through the gap, the defect's charge goes from +1 to −1. (+1/−1) lies 5.35 eV above the valence-band top and 3.42 eV below the conduction-band bottom. It takes more than one electron at once (negative U), and there the charge 0 lies 0.98 eV higher.", "Counting from the valence-band top, the study from r²SCAN's energies, in HSE06's gap of 6.9 eV, has (+1/−1) at 3.91 eV. That puts (+1/−1) 2.97 eV below HSE06's conduction-band bottom.", "At a charge of +1, it has 1 O at 0.98 Å. At a charge of −1, it has 2 Ca at 2.09 Å and 5 O at 2.39 to 2.55 Å."]}, "run_times": {"this_property": ["Our DFT code, r²SCAN DFPT permittivity and Born charges with their ground state (14 atoms, 60 k-points, further k-points of its own for the field's response): 9 s on 16 vCPUs (AMD EPYC).", "Our DFT code, RPA@r²SCAN dielectric matrix at one q-point with its ground state (14 atoms, 4 k-points, 1,298 empty bands, 150 eV screening cutoff): 14 s on 16 vCPUs (AMD EPYC).", "Our DFT code, DD-RSH-CAM single point (14 atoms, 36 k-points): 20 s on 16 vCPUs (AMD EPYC).", "Our DFT code, DD-RSH-CAM's screened stand-in single point with band energies (14 atoms, 36 k-points, bands at 4 k-points): 32 s on 16 vCPUs (AMD EPYC).", "Our DFT code, r²SCAN single point (14 atoms, 60 k-points): 4 s on 4 vCPUs (AMD EPYC).", "Our DFT code, HSE06 single point with band energies (14 atoms, 36 k-points, bands at 4 k-points): 27 s on 16 vCPUs (AMD EPYC).", "Our DFT code, r²SCAN single point with band energies (14 atoms, 128 k-points, bands at 4 k-points): 10 s on 4 vCPUs (AMD EPYC).", "Our DFT code, r²SCAN DFPT Γ-point phonons, permittivity and Born charges with their ground state (14 atoms, 60 k-points, further k-points of its own for the field's response): 17 s on 16 vCPUs (AMD EPYC).", "pydefect, finite-size charge corrections, 13 runs: 2 to 3 s each on 4 vCPUs (AMD EPYC), summing to 28 s.", "Its runs, timed or not, include those on the perfect crystal, and the semilocal search for the defect's structures."]}}